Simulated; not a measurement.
{"material": "amorphous Y₀.₇La₀.₃O₁.₅ on 4H-SiC", "family": "amorphous insulators on GaN and silicon carbide", "design": {"channel": "4H-SiC", "host": "Y", "guest": "La", "share": 0.3, "nitrogen": 0}, "what": "one periodic stack of partly crystallised Y₀.₇La₀.₃O₁.₅ and 4H-SiC(0001), with two interfaces", "formula": "La11Y25C120H24O66Si120", "method": "Quenched from the melt with the learned potential PET-MAD, and partly relaxed in r²SCAN with the channel's inner planes held. The barriers use this stack's line-up, HSE06 edges for the channel, and dielectric-dependent PBE0 edges for the vibrating glass. The channel is two mirrored halves, whose backs are capped with hydrogen and face each other across a gap.", "check_against_measurements": {"summary": "Barriers for holes were compared with 18 photoemission values from three groups, mostly of simple oxides on GaN. A change of insulator within one group's values was 0.63 eV off, against 1.03 eV for predicting no change, but among the metal oxides alone it was hardly better than predicting no change. Barriers for electrons failed the same check (1.6 eV off, no better than no change), and oxynitrides, the interface's own dipole and the other properties are unchecked.", "properties": {"barrier for holes": {"bar": "missed, with an error in a change of 0.63 eV, where 0.5 was allowed and predicting no change gives 1.03", "least_change_taken_as_resolved": "0.65 eV"}}, "failed": {"barrier for electrons": "an error in a change of 1.63 eV, against a bar of 0.50 and 1.60 for predicting no change"}}, "known_limit": "Against 12 measured cases on GaN and SiC, ten of this method's conduction edges were within about 0.8 eV, as often high as low. MgO's was about 3 eV too low, and that of an oxide of Al and Ti 1.5 eV too high. So a change in the barrier for electrons between insulators was no better than predicting none.", "caveats": ["By our own rule, a cell is partly crystallised if its cations' strongest Bragg peak is over half a perfect crystal's. Glassy ones have 0.15 to 0.4 of it, and some lie between.", "The hybrid's gaps of these glasses can miss those of real films by about 2 eV either way. Silica's is 9.9 eV against a measured 8.9 (Afanas'ev and Stesmans, 2000), and MgO's barriers on GaN are 2.3 eV for holes and 0.1 for electrons, against a measured 1.2 and 2.8 (Supardan and colleagues, 2019)."], "caution": "Some of these results are doubtful; see the notes after them.", "quench_ps": 13.8, "partly_crystallised": true, "strongest_bragg_peak_of_the_cations": 0.772, "barriers_ev": {"electrons": -0.66, "holes": 2.948}, "r2scan_gap_at_one_k_point_ev": 1.564, "largest_force_left_ev_angstrom": 0.732, "structure_from_learned_potential": {"lattice_angstrom": [[9.228, 5.328, 0.0], [-9.228, 5.328, 0.0], [0.0, 0.0, 45.872]], "sites_fractional": [["Si", 0.9958, 0.4954, 0.5977], ["Si", 0.1595, 0.8309, 0.5967], ["Si", 0.0015, 0.0031, 0.5971], ["Si", 0.1696, 0.3334, 0.5975], ["Si", 0.3277, 0.6637, 0.5975], ["Si", 0.3286, 0.1615, 0.5962], ["Si", 0.5, 0.494, 0.5971], ["Si", 0.6631, 0.8298, 0.5985], ["Si", 0.4927, 0.9963, 0.5983], ["Si", 0.6636, 0.3322, 0.5983], ["Si", 0.8326, 0.6665, 0.5972], ["Si", 0.8302, 0.165, 0.5983], ["C", 0.162, 0.6633, 0.5839], ["C", 0.3291, 0.9953, 0.5831], ["C", 0.1658, 0.1674, 0.5829], ["C", 0.3345, 0.5003, 0.5839], ["C", 0.4972, 0.8312, 0.5847], ["C", 0.4979, 0.329, 0.5831], ["C", 0.6647, 0.6651, 0.5841], ["C", 0.8294, 0.9978, 0.5846], ["C", 0.6628, 0.1641, 0.5849], ["C", 0.831, 0.4983, 0.584], ["C", 0.9961, 0.8337, 0.583], ["C", 0.9988, 0.3303, 0.5842], ["Si", 0.1657, 0.6659, 0.5427], ["Si", 0.3328, 0.9991, 0.5424], ["Si", 0.1664, 0.1669, 0.5423], ["Si", 0.3336, 0.5001, 0.5427], ["Si", 0.4997, 0.833, 0.543], ["Si", 0.4999, 0.3327, 0.5424], ["Si", 0.6664, 0.6667, 0.5427], ["Si", 0.8323, 0.9995, 0.543], ["Si", 0.6658, 0.1662, 0.5431], ["Si", 0.8329, 0.4997, 0.5428], ["Si", 0.9993, 0.8335, 0.5424], ["Si", 0.9997, 0.3326, 0.5429], ["C", 0.1667, 0.5, 0.5289], ["C", 0.3333, 0.8333, 0.5289], ["C", 0.1667, 1.0, 0.5289], ["C", 0.3333, 0.3333, 0.5289], ["C", 0.5, 0.6667, 0.5289], ["C", 0.5, 0.1667, 0.5289], ["C", 0.6667, 0.5, 0.5289], ["C", 0.8333, 0.8333, 0.5289], ["C", 0.6667, 1.0, 0.5289], ["C", 0.8333, 0.3333, 0.5289], ["C", 0.0, 0.6667, 0.5289], ["C", 0.0, 0.1667, 0.5289], ["Si", 0.1667, 0.5, 0.4876], ["Si", 0.3333, 0.8333, 0.4876], ["Si", 0.1667, 1.0, 0.4876], ["Si", 0.3333, 0.3333, 0.4876], ["Si", 0.5, 0.6667, 0.4876], ["Si", 0.5, 0.1667, 0.4876], ["Si", 0.6667, 0.5, 0.4876], ["Si", 0.8333, 0.8333, 0.4876], ["Si", 0.6667, 1.0, 0.4876], ["Si", 0.8333, 0.3333, 0.4876], ["Si", 0.0, 0.6667, 0.4876], ["Si", 0.0, 0.1667, 0.4876], ["C", 0.1667, 0.6667, 0.4739], ["C", 0.3333, 0.0, 0.4739], ["C", 0.1667, 0.1667, 0.4739], ["C", 0.3333, 0.5, 0.4739], ["C", 0.5, 0.8333, 0.4739], ["C", 0.5, 0.3333, 0.4739], ["C", 0.6667, 0.6667, 0.4739], ["C", 0.8333, 0.0, 0.4739], ["C", 0.6667, 0.1667, 0.4739], ["C", 0.8333, 0.5, 0.4739], ["C", 0.0, 0.8333, 0.4739], ["C", 0.0, 0.3333, 0.4739], ["Si", 0.1667, 0.6667, 0.4327], ["Si", 0.3333, 0.0, 0.4327], ["Si", 0.1667, 0.1667, 0.4327], ["Si", 0.3333, 0.5, 0.4327], ["Si", 0.5, 0.8333, 0.4327], ["Si", 0.5, 0.3333, 0.4327], ["Si", 0.6667, 0.6667, 0.4327], ["Si", 0.8333, 0.0, 0.4327], ["Si", 0.6667, 0.1667, 0.4327], ["Si", 0.8333, 0.5, 0.4327], ["Si", 0.0, 0.8333, 0.4327], ["Si", 0.0, 0.3333, 0.4327], ["C", 1.0, 0.5, 0.4191], ["C", 0.1667, 0.8333, 0.4191], ["C", 0.0, 0.0, 0.4191], ["C", 0.1667, 0.3333, 0.4191], ["C", 0.3333, 0.6667, 0.4191], ["C", 0.3333, 0.1667, 0.4191], ["C", 0.5, 0.5, 0.4191], ["C", 0.6667, 0.8333, 0.4191], ["C", 0.5, 1.0, 0.4191], ["C", 0.6667, 0.3333, 0.4191], ["C", 0.8333, 0.6667, 0.4191], ["C", 0.8333, 0.1667, 0.4191], ["Si", 1.0, 0.5, 0.3778], ["Si", 0.1667, 0.8333, 0.3778], ["Si", 0.0, 0.0, 0.3778], ["Si", 0.1667, 0.3333, 0.3778], ["Si", 0.3333, 0.6667, 0.3778], ["Si", 0.3333, 0.1667, 0.3778], ["Si", 0.5, 0.5, 0.3778], ["Si", 0.6667, 0.8333, 0.3778], ["Si", 0.5, 1.0, 0.3778], ["Si", 0.6667, 0.3333, 0.3778], ["Si", 0.8333, 0.6667, 0.3778], ["Si", 0.8333, 0.1667, 0.3778], ["C", 0.1667, 0.6667, 0.3641], ["C", 0.3333, 0.0, 0.3641], ["C", 0.1667, 0.1667, 0.3641], ["C", 0.3333, 0.5, 0.3641], ["C", 0.5, 0.8333, 0.3641], ["C", 0.5, 0.3333, 0.3641], ["C", 0.6667, 0.6667, 0.3641], ["C", 0.8333, 0.0, 0.3641], ["C", 0.6667, 0.1667, 0.3641], ["C", 0.8333, 0.5, 0.3641], ["C", 0.0, 0.8333, 0.3641], ["C", 0.0, 0.3333, 0.3641], ["H", 0.1667, 0.6667, 0.3408], ["H", 0.3333, 0.0, 0.3408], ["H", 0.1667, 0.1667, 0.3408], ["H", 0.3333, 0.5, 0.3408], ["H", 0.5, 0.8333, 0.3408], ["H", 0.5, 0.3333, 0.3408], ["H", 0.6667, 0.6667, 0.3408], ["H", 0.8333, 0.0, 0.3408], ["H", 0.6667, 0.1667, 0.3408], ["H", 0.8333, 0.5, 0.3408], ["H", 0.0, 0.8333, 0.3408], ["H", 0.0, 0.3333, 0.3408], ["Si", 0.0088, 0.5059, 0.0007], ["Si", 0.1713, 0.8393, 0.9992], ["Si", 0.0025, 0.0012, 0.9987], ["Si", 0.1647, 0.3338, 0.9999], ["Si", 0.3398, 0.6717, 0.0008], ["Si", 0.3361, 0.1702, 0.9995], ["Si", 0.5054, 0.5045, 0.9989], ["Si", 0.6736, 0.8367, 0.9999], ["Si", 0.5075, 0.0039, 0.0004], ["Si", 0.6708, 0.3359, 0.0013], ["Si", 0.8409, 0.6676, 0.9999], ["Si", 0.8357, 0.1752, 0.0003], ["C", 0.1729, 0.6735, 0.0138], ["C", 0.3381, 0.0041, 0.013], ["C", 0.1686, 0.1677, 0.013], ["C", 0.3361, 0.5013, 0.0129], ["C", 0.5066, 0.8368, 0.014], ["C", 0.5022, 0.3367, 0.0132], ["C", 0.6723, 0.6688, 0.0132], ["C", 0.8381, 0.0057, 0.0128], ["C", 0.6691, 0.1696, 0.0149], ["C", 0.839, 0.5021, 0.0141], ["C", 0.004, 0.8366, 0.0133], ["C", 0.0029, 0.3376, 0.0145], ["Si", 0.1677, 0.6681, 0.0549], ["Si", 0.334, 0.0007, 0.0546], ["Si", 0.1668, 0.1665, 0.0545], ["Si", 0.3339, 0.5, 0.0545], ["Si", 0.5013, 0.834, 0.055], ["Si", 0.4999, 0.3339, 0.0547], ["Si", 0.6675, 0.6668, 0.0546], ["Si", 0.8343, 0.001, 0.0544], ["Si", 0.667, 0.1669, 0.0554], ["Si", 0.8344, 0.5004, 0.0551], ["Si", 0.0007, 0.834, 0.0546], ["Si", 0.0003, 0.334, 0.0552], ["C", 0.1667, 0.5, 0.0685], ["C", 0.3333, 0.8333, 0.0685], ["C", 0.1667, 1.0, 0.0685], ["C", 0.3333, 0.3333, 0.0685], ["C", 0.5, 0.6667, 0.0685], ["C", 0.5, 0.1667, 0.0685], ["C", 0.6667, 0.5, 0.0685], ["C", 0.8333, 0.8333, 0.0685], ["C", 0.6667, 1.0, 0.0685], ["C", 0.8333, 0.3333, 0.0685], ["C", 0.0, 0.6667, 0.0685], ["C", 0.0, 0.1667, 0.0685], ["Si", 0.1667, 0.5, 0.1098], ["Si", 0.3333, 0.8333, 0.1098], ["Si", 0.1667, 1.0, 0.1098], ["Si", 0.3333, 0.3333, 0.1098], ["Si", 0.5, 0.6667, 0.1098], ["Si", 0.5, 0.1667, 0.1098], ["Si", 0.6667, 0.5, 0.1098], ["Si", 0.8333, 0.8333, 0.1098], ["Si", 0.6667, 1.0, 0.1098], ["Si", 0.8333, 0.3333, 0.1098], ["Si", 0.0, 0.6667, 0.1098], ["Si", 0.0, 0.1667, 0.1098], ["C", 0.1667, 0.6667, 0.1235], ["C", 0.3333, 0.0, 0.1235], ["C", 0.1667, 0.1667, 0.1235], ["C", 0.3333, 0.5, 0.1235], ["C", 0.5, 0.8333, 0.1235], ["C", 0.5, 0.3333, 0.1235], ["C", 0.6667, 0.6667, 0.1235], ["C", 0.8333, 0.0, 0.1235], ["C", 0.6667, 0.1667, 0.1235], ["C", 0.8333, 0.5, 0.1235], ["C", 0.0, 0.8333, 0.1235], ["C", 0.0, 0.3333, 0.1235], ["Si", 0.1667, 0.6667, 0.1647], ["Si", 0.3333, 0.0, 0.1647], ["Si", 0.1667, 0.1667, 0.1647], ["Si", 0.3333, 0.5, 0.1647], ["Si", 0.5, 0.8333, 0.1647], ["Si", 0.5, 0.3333, 0.1647], ["Si", 0.6667, 0.6667, 0.1647], ["Si", 0.8333, 0.0, 0.1647], ["Si", 0.6667, 0.1667, 0.1647], ["Si", 0.8333, 0.5, 0.1647], ["Si", 0.0, 0.8333, 0.1647], ["Si", 0.0, 0.3333, 0.1647], ["C", 1.0, 0.5, 0.1783], ["C", 0.1667, 0.8333, 0.1783], ["C", 0.0, 0.0, 0.1783], ["C", 0.1667, 0.3333, 0.1783], ["C", 0.3333, 0.6667, 0.1783], ["C", 0.3333, 0.1667, 0.1783], ["C", 0.5, 0.5, 0.1783], ["C", 0.6667, 0.8333, 0.1783], ["C", 0.5, 1.0, 0.1783], ["C", 0.6667, 0.3333, 0.1783], ["C", 0.8333, 0.6667, 0.1783], ["C", 0.8333, 0.1667, 0.1783], ["Si", 1.0, 0.5, 0.2196], ["Si", 0.1667, 0.8333, 0.2196], ["Si", 0.0, 0.0, 0.2196], ["Si", 0.1667, 0.3333, 0.2196], ["Si", 0.3333, 0.6667, 0.2196], ["Si", 0.3333, 0.1667, 0.2196], ["Si", 0.5, 0.5, 0.2196], ["Si", 0.6667, 0.8333, 0.2196], ["Si", 0.5, 1.0, 0.2196], ["Si", 0.6667, 0.3333, 0.2196], ["Si", 0.8333, 0.6667, 0.2196], ["Si", 0.8333, 0.1667, 0.2196], ["C", 0.1667, 0.6667, 0.2333], ["C", 0.3333, 0.0, 0.2333], ["C", 0.1667, 0.1667, 0.2333], ["C", 0.3333, 0.5, 0.2333], ["C", 0.5, 0.8333, 0.2333], ["C", 0.5, 0.3333, 0.2333], ["C", 0.6667, 0.6667, 0.2333], ["C", 0.8333, 0.0, 0.2333], ["C", 0.6667, 0.1667, 0.2333], ["C", 0.8333, 0.5, 0.2333], ["C", 0.0, 0.8333, 0.2333], ["C", 0.0, 0.3333, 0.2333], ["H", 0.1667, 0.6667, 0.2566], ["H", 0.3333, 0.0, 0.2566], ["H", 0.1667, 0.1667, 0.2566], ["H", 0.3333, 0.5, 0.2566], ["H", 0.5, 0.8333, 0.2566], ["H", 0.5, 0.3333, 0.2566], ["H", 0.6667, 0.6667, 0.2566], ["H", 0.8333, 0.0, 0.2566], ["H", 0.6667, 0.1667, 0.2566], ["H", 0.8333, 0.5, 0.2566], ["H", 0.0, 0.8333, 0.2566], ["H", 0.0, 0.3333, 0.2566], ["Y", 0.4332, 0.2226, 0.7973], ["O", 0.0511, 0.5528, 0.6896], ["O", 0.6635, 0.2476, 0.7868], ["Y", 0.7382, 0.8671, 0.8608], ["Y", 0.4023, 0.4252, 0.7367], ["Y", 0.463, 0.621, 0.6597], ["Y", 0.2088, 0.7595, 0.799], ["O", 0.1458, 0.8249, 0.6318], ["O", 0.52, 0.0089, 0.9648], ["O", 0.7172, 0.8896, 0.9081], ["O", 0.4479, 0.7917, 0.7893], ["O", 0.3214, 0.6618, 0.6336], ["O", 0.6606, 0.405, 0.9119], ["O", 0.1305, 0.9138, 0.8817], ["O", 0.4774, 0.7986, 0.6883], ["O", 0.2429, 0.7557, 0.8477], ["Y", 0.6889, 0.2671, 0.7373], ["La", 0.59, 0.4206, 0.865], ["O", 0.0256, 0.5181, 0.965], ["O", 0.3479, 0.6813, 0.9653], ["O", 0.427, 0.2342, 0.7456], ["Y", 0.853, 0.4013, 0.9334], ["O", 0.8514, 0.6611, 0.9644], ["La", 0.4545, 0.7874, 0.7382], ["O", 0.654, 0.0303, 0.7415], ["La", 0.668, 0.0307, 0.7995], ["Y", 0.8583, 0.8607, 0.6603], ["O", 0.0501, 0.5228, 0.7882], ["La", 0.0234, 0.322, 0.6649], ["O", 0.6639, 0.3386, 0.6341], ["Y", 0.5602, 0.6547, 0.8011], ["O", 0.2397, 0.4717, 0.7528], ["O", 0.1025, 0.1614, 0.9111], ["O", 0.8335, 0.5134, 0.7487], ["Y", 0.8827, 0.0846, 0.7352], ["O", 0.2318, 0.2357, 0.8038], ["Y", 0.8373, 0.5097, 0.6639], ["O", 0.4216, 0.1752, 0.8438], ["O", 0.8312, 0.4342, 0.847], ["Y", 0.2405, 0.9908, 0.7386], ["O", 0.8202, 0.6827, 0.692], ["O", 0.5982, 0.4686, 0.808], ["La", 0.1949, 0.1878, 0.8628], ["O", 0.6797, 0.0512, 0.8487], ["Y", 0.8263, 0.4878, 0.8008], ["Y", 0.1138, 0.3516, 0.7952], ["La", 0.6438, 0.0477, 0.6703], ["O", 0.9869, 0.4828, 0.6336], ["O", 0.5873, 0.6432, 0.749], ["Y", 0.167, 0.0068, 0.9293], ["O", 0.007, 0.0129, 0.6323], ["O", 0.336, 0.1708, 0.9629], ["O", 0.3932, 0.4399, 0.6917], ["O", 0.7812, 0.683, 0.8761], ["Y", 0.518, 0.8408, 0.9343], ["O", 0.3396, 0.6328, 0.9101], ["O", 0.6807, 0.8371, 0.9641], ["O", 0.9521, 0.0554, 0.8475], ["O", 0.8293, 0.1673, 0.6345], ["Y", 0.8139, 0.7, 0.7367], ["O", 0.9276, 0.1433, 0.783], ["Y", 0.308, 0.5855, 0.8639], ["O", 0.9146, 0.2947, 0.7275], ["Y", 0.9876, 0.6874, 0.8646], ["Y", 0.8943, 0.087, 0.9331], ["O", 0.4818, 0.9884, 0.6343], ["O", 0.1727, 0.8476, 0.9632], ["Y", 0.354, 0.9766, 0.8703], ["La", 0.0104, 0.973, 0.8017], ["O", 0.8587, 0.2407, 0.9054], ["O", 0.2617, 0.9841, 0.7871], ["O", 0.853, 0.0314, 0.6889], ["La", 0.4519, 0.2622, 0.6676], ["La", 0.313, 0.3927, 0.9299], ["O", 0.5053, 0.4847, 0.6327], ["O", 0.1153, 0.3853, 0.8438], ["O", 0.7543, 0.8502, 0.8059], ["O", 0.9847, 0.7301, 0.8138], ["O", 0.0056, 0.5886, 0.9053], ["Y", 0.5107, 0.1766, 0.9354], ["O", 0.8345, 0.1942, 0.965], ["O", 0.9951, 0.9316, 0.7451], ["O", 0.8342, 0.6699, 0.6331], ["Y", 0.1853, 0.6871, 0.9349], ["O", 0.1813, 0.3435, 0.6332], ["O", 0.5217, 0.6852, 0.8457], ["Y", 0.8815, 0.258, 0.86], ["O", 0.3226, 0.1526, 0.6312], ["O", 0.3447, 0.0151, 0.6967], ["La", 0.2503, 0.7947, 0.6687], ["O", 0.3611, 0.1671, 0.9029], ["O", 0.1484, 0.3247, 0.9647], ["La", 0.7151, 0.6581, 0.9295], ["O", 0.2228, 0.7706, 0.744], ["O", 0.3688, 0.419, 0.8782], ["O", 0.6721, 0.3333, 0.966], ["O", 0.3872, 0.928, 0.9143], ["O", 0.5117, 0.5101, 0.9627], ["Y", 0.0573, 0.5262, 0.7375], ["O", 0.6809, 0.2934, 0.6903], ["O", 0.6599, 0.8215, 0.6356], ["O", 0.0019, 0.9969, 0.9627]]}, "structure_after_r2scan": {"lattice_angstrom": [[9.228, 5.328, 0.0], [-9.228, 5.328, 0.0], [0.0, 0.0, 45.872]], "sites_fractional": [["Si", 0.9958, 0.4958, 0.5976], ["Si", 0.1599, 0.8314, 0.5966], ["Si", 0.0015, 0.0029, 0.5969], ["Si", 0.169, 0.3328, 0.5971], ["Si", 0.3283, 0.6633, 0.5974], ["Si", 0.3282, 0.1612, 0.596], ["Si", 0.4994, 0.4938, 0.597], ["Si", 0.6631, 0.8302, 0.5981], ["Si", 0.4926, 0.996, 0.5979], ["Si", 0.6629, 0.3318, 0.598], ["Si", 0.8326, 0.6669, 0.597], ["Si", 0.83, 0.1649, 0.5979], ["C", 0.1626, 0.6636, 0.5841], ["C", 0.3291, 0.9955, 0.5831], ["C", 0.1656, 0.167, 0.5827], ["C", 0.3341, 0.4999, 0.5838], ["C", 0.4971, 0.831, 0.5846], ["C", 0.4974, 0.3289, 0.5832], ["C", 0.6644, 0.6649, 0.5841], ["C", 0.8296, 0.9979, 0.5845], ["C", 0.6628, 0.1641, 0.5848], ["C", 0.8308, 0.4983, 0.5841], ["C", 0.9965, 0.8336, 0.583], ["C", 0.9987, 0.3306, 0.5843], ["Si", 0.1658, 0.6659, 0.5427], ["Si", 0.3327, 0.9991, 0.5423], ["Si", 0.1664, 0.1668, 0.5422], ["Si", 0.3336, 0.5, 0.5426], ["Si", 0.4996, 0.8329, 0.5429], ["Si", 0.4997, 0.3326, 0.5424], ["Si", 0.6663, 0.6666, 0.5427], ["Si", 0.8323, 0.9994, 0.5429], ["Si", 0.6657, 0.1662, 0.5431], ["Si", 0.8329, 0.4997, 0.5427], ["Si", 0.9994, 0.8334, 0.5423], ["Si", 0.9997, 0.3326, 0.5428], ["C", 0.1667, 0.5, 0.5289], ["C", 0.3333, 0.8333, 0.5289], ["C", 0.1667, 1.0, 0.5289], ["C", 0.3333, 0.3333, 0.5289], ["C", 0.5, 0.6667, 0.5289], ["C", 0.5, 0.1667, 0.5289], ["C", 0.6667, 0.5, 0.5289], ["C", 0.8333, 0.8333, 0.5289], ["C", 0.6667, 1.0, 0.5289], ["C", 0.8333, 0.3333, 0.5289], ["C", 0.0, 0.6667, 0.5289], ["C", 0.0, 0.1667, 0.5289], ["Si", 0.1667, 0.5, 0.4876], ["Si", 0.3333, 0.8333, 0.4876], ["Si", 0.1667, 1.0, 0.4876], ["Si", 0.3333, 0.3333, 0.4876], ["Si", 0.5, 0.6667, 0.4876], ["Si", 0.5, 0.1667, 0.4876], ["Si", 0.6667, 0.5, 0.4876], ["Si", 0.8333, 0.8333, 0.4876], ["Si", 0.6667, 1.0, 0.4876], ["Si", 0.8333, 0.3333, 0.4876], ["Si", 0.0, 0.6667, 0.4876], ["Si", 0.0, 0.1667, 0.4876], ["C", 0.1667, 0.6667, 0.4739], ["C", 0.3333, 0.0, 0.4739], ["C", 0.1667, 0.1667, 0.4739], ["C", 0.3333, 0.5, 0.4739], ["C", 0.5, 0.8333, 0.4739], ["C", 0.5, 0.3333, 0.4739], ["C", 0.6667, 0.6667, 0.4739], ["C", 0.8333, 0.0, 0.4739], ["C", 0.6667, 0.1667, 0.4739], ["C", 0.8333, 0.5, 0.4739], ["C", 0.0, 0.8333, 0.4739], ["C", 0.0, 0.3333, 0.4739], ["Si", 0.1667, 0.6667, 0.4327], ["Si", 0.3333, 0.0, 0.4327], ["Si", 0.1667, 0.1667, 0.4327], ["Si", 0.3333, 0.5, 0.4327], ["Si", 0.5, 0.8333, 0.4327], ["Si", 0.5, 0.3333, 0.4327], ["Si", 0.6667, 0.6667, 0.4327], ["Si", 0.8333, 0.0, 0.4327], ["Si", 0.6667, 0.1667, 0.4327], ["Si", 0.8333, 0.5, 0.4327], ["Si", 0.0, 0.8333, 0.4327], ["Si", 0.0, 0.3333, 0.4327], ["C", 1.0, 0.5, 0.4191], ["C", 0.1667, 0.8333, 0.4191], ["C", 0.0, 0.0, 0.4191], ["C", 0.1667, 0.3333, 0.4191], ["C", 0.3333, 0.6667, 0.4191], ["C", 0.3333, 0.1667, 0.4191], ["C", 0.5, 0.5, 0.4191], ["C", 0.6667, 0.8333, 0.4191], ["C", 0.5, 1.0, 0.4191], ["C", 0.6667, 0.3333, 0.4191], ["C", 0.8333, 0.6667, 0.4191], ["C", 0.8333, 0.1667, 0.4191], ["Si", 1.0, 0.5, 0.3778], ["Si", 0.1667, 0.8333, 0.3778], ["Si", 0.0, 0.0, 0.3778], ["Si", 0.1667, 0.3333, 0.3778], ["Si", 0.3333, 0.6667, 0.3778], ["Si", 0.3333, 0.1667, 0.3778], ["Si", 0.5, 0.5, 0.3778], ["Si", 0.6667, 0.8333, 0.3778], ["Si", 0.5, 1.0, 0.3778], ["Si", 0.6667, 0.3333, 0.3778], ["Si", 0.8333, 0.6667, 0.3778], ["Si", 0.8333, 0.1667, 0.3778], ["C", 0.1667, 0.6667, 0.3641], ["C", 0.3333, 0.0, 0.3641], ["C", 0.1667, 0.1667, 0.3641], ["C", 0.3333, 0.5, 0.3641], ["C", 0.5, 0.8333, 0.3641], ["C", 0.5, 0.3333, 0.3641], ["C", 0.6667, 0.6667, 0.3641], ["C", 0.8333, 0.0, 0.3641], ["C", 0.6667, 0.1667, 0.3641], ["C", 0.8333, 0.5, 0.3641], ["C", 0.0, 0.8333, 0.3641], ["C", 0.0, 0.3333, 0.3641], ["H", 0.1667, 0.6667, 0.3408], ["H", 0.3333, 0.0, 0.3408], ["H", 0.1667, 0.1667, 0.3408], ["H", 0.3333, 0.5, 0.3408], ["H", 0.5, 0.8333, 0.3408], ["H", 0.5, 0.3333, 0.3408], ["H", 0.6667, 0.6667, 0.3408], ["H", 0.8333, 0.0, 0.3408], ["H", 0.6667, 0.1667, 0.3408], ["H", 0.8333, 0.5, 0.3408], ["H", 0.0, 0.8333, 0.3408], ["H", 0.0, 0.3333, 0.3408], ["Si", 0.0047, 0.5052, 0.0007], ["Si", 0.1687, 0.839, 0.9991], ["Si", 0.9974, 0.0013, 0.9999], ["Si", 0.1616, 0.3333, 0.0004], ["Si", 0.3336, 0.6711, 0.9998], ["Si", 0.3324, 0.17, 0.9995], ["Si", 0.5014, 0.5043, 0.9989], ["Si", 0.6697, 0.8374, 0.9997], ["Si", 0.5026, 0.0036, 0.0001], ["Si", 0.6651, 0.3339, 0.0013], ["Si", 0.8381, 0.6675, 0.9995], ["Si", 0.8328, 0.1752, 0.001], ["C", 0.1687, 0.6728, 0.0136], ["C", 0.3348, 0.004, 0.013], ["C", 0.1655, 0.1675, 0.0133], ["C", 0.3331, 0.5022, 0.0126], ["C", 0.5018, 0.8357, 0.0134], ["C", 0.4986, 0.3368, 0.0133], ["C", 0.6698, 0.6693, 0.0126], ["C", 0.8337, 0.0052, 0.0134], ["C", 0.6653, 0.1687, 0.0149], ["C", 0.8348, 0.5011, 0.0137], ["C", 0.0012, 0.8361, 0.0131], ["C", 0.0005, 0.3381, 0.0147], ["Si", 0.167, 0.6679, 0.0548], ["Si", 0.3334, 0.0006, 0.0545], ["Si", 0.1664, 0.1665, 0.0547], ["Si", 0.3334, 0.5004, 0.0544], ["Si", 0.5004, 0.8337, 0.0547], ["Si", 0.4992, 0.3338, 0.0547], ["Si", 0.6671, 0.6669, 0.0544], ["Si", 0.8333, 0.0009, 0.0547], ["Si", 0.6662, 0.1666, 0.0553], ["Si", 0.8337, 0.5001, 0.0549], ["Si", 0.0003, 0.8337, 0.0546], ["Si", 0.0, 0.3342, 0.0553], ["C", 0.1667, 0.5, 0.0685], ["C", 0.3333, 0.8333, 0.0685], ["C", 0.1667, 1.0, 0.0685], ["C", 0.3333, 0.3333, 0.0685], ["C", 0.5, 0.6667, 0.0685], ["C", 0.5, 0.1667, 0.0685], ["C", 0.6667, 0.5, 0.0685], ["C", 0.8333, 0.8333, 0.0685], ["C", 0.6667, 1.0, 0.0685], ["C", 0.8333, 0.3333, 0.0685], ["C", 0.0, 0.6667, 0.0685], ["C", 0.0, 0.1667, 0.0685], ["Si", 0.1667, 0.5, 0.1098], ["Si", 0.3333, 0.8333, 0.1098], ["Si", 0.1667, 1.0, 0.1098], ["Si", 0.3333, 0.3333, 0.1098], ["Si", 0.5, 0.6667, 0.1098], ["Si", 0.5, 0.1667, 0.1098], ["Si", 0.6667, 0.5, 0.1098], ["Si", 0.8333, 0.8333, 0.1098], ["Si", 0.6667, 1.0, 0.1098], ["Si", 0.8333, 0.3333, 0.1098], ["Si", 0.0, 0.6667, 0.1098], ["Si", 0.0, 0.1667, 0.1098], ["C", 0.1667, 0.6667, 0.1235], ["C", 0.3333, 0.0, 0.1235], ["C", 0.1667, 0.1667, 0.1235], ["C", 0.3333, 0.5, 0.1235], ["C", 0.5, 0.8333, 0.1235], ["C", 0.5, 0.3333, 0.1235], ["C", 0.6667, 0.6667, 0.1235], ["C", 0.8333, 0.0, 0.1235], ["C", 0.6667, 0.1667, 0.1235], ["C", 0.8333, 0.5, 0.1235], ["C", 0.0, 0.8333, 0.1235], ["C", 0.0, 0.3333, 0.1235], ["Si", 0.1667, 0.6667, 0.1647], ["Si", 0.3333, 0.0, 0.1647], ["Si", 0.1667, 0.1667, 0.1647], ["Si", 0.3333, 0.5, 0.1647], ["Si", 0.5, 0.8333, 0.1647], ["Si", 0.5, 0.3333, 0.1647], ["Si", 0.6667, 0.6667, 0.1647], ["Si", 0.8333, 0.0, 0.1647], ["Si", 0.6667, 0.1667, 0.1647], ["Si", 0.8333, 0.5, 0.1647], ["Si", 0.0, 0.8333, 0.1647], ["Si", 0.0, 0.3333, 0.1647], ["C", 1.0, 0.5, 0.1783], ["C", 0.1667, 0.8333, 0.1783], ["C", 0.0, 0.0, 0.1783], ["C", 0.1667, 0.3333, 0.1783], ["C", 0.3333, 0.6667, 0.1783], ["C", 0.3333, 0.1667, 0.1783], ["C", 0.5, 0.5, 0.1783], ["C", 0.6667, 0.8333, 0.1783], ["C", 0.5, 1.0, 0.1783], ["C", 0.6667, 0.3333, 0.1783], ["C", 0.8333, 0.6667, 0.1783], ["C", 0.8333, 0.1667, 0.1783], ["Si", 1.0, 0.5, 0.2196], ["Si", 0.1667, 0.8333, 0.2196], ["Si", 0.0, 0.0, 0.2196], ["Si", 0.1667, 0.3333, 0.2196], ["Si", 0.3333, 0.6667, 0.2196], ["Si", 0.3333, 0.1667, 0.2196], ["Si", 0.5, 0.5, 0.2196], ["Si", 0.6667, 0.8333, 0.2196], ["Si", 0.5, 1.0, 0.2196], ["Si", 0.6667, 0.3333, 0.2196], ["Si", 0.8333, 0.6667, 0.2196], ["Si", 0.8333, 0.1667, 0.2196], ["C", 0.1667, 0.6667, 0.2333], ["C", 0.3333, 0.0, 0.2333], ["C", 0.1667, 0.1667, 0.2333], ["C", 0.3333, 0.5, 0.2333], ["C", 0.5, 0.8333, 0.2333], ["C", 0.5, 0.3333, 0.2333], ["C", 0.6667, 0.6667, 0.2333], ["C", 0.8333, 0.0, 0.2333], ["C", 0.6667, 0.1667, 0.2333], ["C", 0.8333, 0.5, 0.2333], ["C", 0.0, 0.8333, 0.2333], ["C", 0.0, 0.3333, 0.2333], ["H", 0.1667, 0.6667, 0.2566], ["H", 0.3333, 0.0, 0.2566], ["H", 0.1667, 0.1667, 0.2566], ["H", 0.3333, 0.5, 0.2566], ["H", 0.5, 0.8333, 0.2566], ["H", 0.5, 0.3333, 0.2566], ["H", 0.6667, 0.6667, 0.2566], ["H", 0.8333, 0.0, 0.2566], ["H", 0.6667, 0.1667, 0.2566], ["H", 0.8333, 0.5, 0.2566], ["H", 0.0, 0.8333, 0.2566], ["H", 0.0, 0.3333, 0.2566], ["Y", 0.4244, 0.2194, 0.7976], ["O", 0.0454, 0.5594, 0.6902], ["O", 0.6559, 0.2466, 0.7868], ["Y", 0.7485, 0.868, 0.8607], ["Y", 0.3946, 0.4239, 0.7369], ["Y", 0.4667, 0.6218, 0.6601], ["Y", 0.202, 0.7569, 0.7986], ["O", 0.1455, 0.8262, 0.6319], ["O", 0.508, 0.0071, 0.9643], ["O", 0.7097, 0.8742, 0.9077], ["O", 0.4397, 0.7905, 0.7902], ["O", 0.3242, 0.6603, 0.6338], ["O", 0.6479, 0.3972, 0.9109], ["O", 0.1187, 0.8535, 0.8959], ["O", 0.4755, 0.7984, 0.6888], ["O", 0.2315, 0.7563, 0.8473], ["Y", 0.6837, 0.2644, 0.7371], ["La", 0.5857, 0.4282, 0.8643], ["O", 0.0171, 0.5164, 0.9646], ["O", 0.3321, 0.6802, 0.964], ["O", 0.4155, 0.2318, 0.7462], ["Y", 0.8381, 0.3849, 0.9357], ["O", 0.8497, 0.6617, 0.9636], ["La", 0.4487, 0.7881, 0.7386], ["O", 0.651, 0.0281, 0.742], ["La", 0.6731, 0.0372, 0.8004], ["Y", 0.8568, 0.8618, 0.6596], ["O", 0.0396, 0.5173, 0.7885], ["La", 0.0248, 0.323, 0.664], ["O", 0.6616, 0.3375, 0.634], ["Y", 0.5528, 0.6574, 0.801], ["O", 0.2303, 0.4665, 0.7533], ["O", 0.0788, 0.1579, 0.9098], ["O", 0.8251, 0.5127, 0.7485], ["Y", 0.8778, 0.0832, 0.7347], ["O", 0.2261, 0.2377, 0.8047], ["Y", 0.8326, 0.5094, 0.6631], ["O", 0.4095, 0.1712, 0.8443], ["O", 0.8175, 0.4433, 0.8463], ["Y", 0.2337, 0.9881, 0.7379], ["O", 0.7938, 0.672, 0.6911], ["O", 0.5883, 0.4679, 0.8076], ["La", 0.1888, 0.2, 0.8625], ["O", 0.7513, 0.0844, 0.8462], ["Y", 0.8162, 0.4887, 0.7995], ["Y", 0.1045, 0.3484, 0.7952], ["La", 0.6423, 0.0476, 0.6693], ["O", 0.9864, 0.4843, 0.6336], ["O", 0.5775, 0.6424, 0.7489], ["Y", 0.1479, 0.0061, 0.9324], ["O", 0.0058, 0.0127, 0.6321], ["O", 0.3286, 0.1708, 0.9628], ["O", 0.3818, 0.4355, 0.6919], ["O", 0.7753, 0.6753, 0.8762], ["Y", 0.509, 0.8412, 0.9342], ["O", 0.3275, 0.6461, 0.9091], ["O", 0.6768, 0.8415, 0.9637], ["O", 0.9803, 0.9911, 0.848], ["O", 0.8285, 0.1678, 0.6343], ["Y", 0.8027, 0.697, 0.7354], ["O", 0.9246, 0.1409, 0.7827], ["Y", 0.3067, 0.5945, 0.8642], ["O", 0.9081, 0.2935, 0.7281], ["Y", 0.9793, 0.6785, 0.8642], ["Y", 0.8722, 0.0741, 0.9337], ["O", 0.4807, 0.9876, 0.634], ["O", 0.1713, 0.8475, 0.9627], ["Y", 0.3321, 0.9745, 0.8727], ["La", 0.0081, 0.9649, 0.8], ["O", 0.8138, 0.2137, 0.9077], ["O", 0.256, 0.9822, 0.7869], ["O", 0.8524, 0.0345, 0.6885], ["La", 0.4484, 0.2625, 0.6667], ["La", 0.3034, 0.3927, 0.931], ["O", 0.5038, 0.4844, 0.6328], ["O", 0.1102, 0.3819, 0.8452], ["O", 0.7495, 0.8491, 0.8043], ["O", 0.9781, 0.7243, 0.8129], ["O", 0.9953, 0.5317, 0.8994], ["Y", 0.5018, 0.1732, 0.9336], ["O", 0.8319, 0.1951, 0.9657], ["O", 0.9885, 0.9269, 0.7426], ["O", 0.8347, 0.6718, 0.6329], ["Y", 0.1594, 0.6782, 0.9326], ["O", 0.18, 0.3418, 0.6329], ["O", 0.5229, 0.6935, 0.846], ["Y", 0.888, 0.3014, 0.8659], ["O", 0.3202, 0.1509, 0.631], ["O", 0.3359, 0.0103, 0.6966], ["La", 0.2489, 0.7915, 0.6678], ["O", 0.3308, 0.149, 0.9026], ["O", 0.1439, 0.3234, 0.9651], ["La", 0.7063, 0.6555, 0.9299], ["O", 0.215, 0.7677, 0.7449], ["O", 0.368, 0.4299, 0.8797], ["O", 0.6588, 0.3274, 0.966], ["O", 0.4568, 0.9746, 0.9072], ["O", 0.5038, 0.5103, 0.9625], ["Y", 0.0498, 0.5249, 0.7374], ["O", 0.6746, 0.2915, 0.6906], ["O", 0.6599, 0.8234, 0.6354], ["O", 0.9893, 0.997, 0.9639]]}, "definitions": "The barrier for holes is the channel's valence edge less the insulator's, and that for electrons is the insulator's conduction edge less the channel's. By our own rule, the glass's valence edge passes over one filled level for every 20 anions, which in oxides usually puts it 0.2 to 0.7 eV under the highest, and with nitrogen can put it further. Its conduction edge passes over up to as many empty levels that are spread over fewer than ten atoms.", "notes_on_the_results": {"caveats": ["Half or more of this design's stacks partly crystallised, so its mean barriers aren't those of a wholly amorphous insulator."]}, "run_times": ["r²SCAN and HSE06 on the channel's crystal (8 atoms): 8 s on 16 vCPUs (Intel Xeon).", "melt, quench and vibrations of the glass with PET-MAD, 6 runs (100 atoms): 832 to 2,597 s each on 4 vCPUs (AMD EPYC, Intel Xeon).", "r²SCAN relaxation of the glass in the DFT code, 6 runs (100 atoms): 227 to 1,230 s each on 16 vCPUs (AMD EPYC, Intel Xeon).", "levels of the glass in the DFT code, once with HSE06 and twice with dielectric-dependent PBE0, 6 runs (100 atoms): 257 to 432 s each on 16 vCPUs (AMD EPYC, Intel Xeon).", "melt and quench of the insulator on the channel with PET-MAD, 10 runs (270 atoms): 1,008 to 3,319 s each on 16 vCPUs (AMD EPYC).", "r²SCAN relaxation of the stack in the DFT code, 10 runs (366 atoms): 170 to 353 s each on 16 vCPUs (AMD EPYC, Intel Xeon)."]}